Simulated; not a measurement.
{"formula": "Mo9Se11", "space_group": "P6_3/m", "property": "Bader charges", "method": {"name": "r²SCAN, with Bader's analysis of the density", "program": "our DFT code", "known_error": "In our tests on over 100 crystals, our DFT code's and VASP's mean charges of an element differed by 0.01 e in the median, and by about 0.3 e at most, in perchlorates, where our DFT code's match a calculation with all the electrons."}, "notes": ["Sites are numbered by element in the order of the structure's list, and are given only where an element's atoms differ by 0.05 e or more.", "A Bader charge is not an oxidation state: in a salt it's usually smaller, and in an alloy it also counts how the atoms share the space.", "Our own script averages the atoms' charges, and gives any maximum of the density on a bond between two like atoms of a non-metal or metalloid to those atoms.", "Electrons between the atoms, as in an electride, count as an atom's unless the density has a maximum there."], "structure": {"cell": {"a": 9.559, "c": 12.192}, "sites": [["Mo", "6h", 0.1789, 0.5007, 0.25], ["Mo", "12i", 0.1646, 0.6467, 0.0615], ["Se", "4f", "1/3", "2/3", 0.6031], ["Se", "6h", 0.0099, 0.6414, 0.25], ["Se", "12i", 0.0389, 0.3368, 0.0783]], "relaxed_in": "r²SCAN", "starting_structure": "a measured one from the Crystallography Open Database"}, "values": {"mean_charges_e": {"Mo": 0.81, "Se": -0.66}, "charges_of_unlike_sites_e": {"Mo1": 0.71, "Mo2": 0.86, "Se1": -0.54, "Se2": -0.69, "Se3": -0.69}, "mean_basin_volumes_Å3": {"Mo": 14.2, "Se": 29.6}}, "ground_state": {"method": "r²SCAN", "program": "our DFT code", "energy_above_hull_meV_per_atom": 52, "magnetic_order": "none"}, "notes_on_the_results": {"notes": ["The basins leave out 6% of the cell, where the density is under 0.001 electrons per bohr³."]}, "run_times": {"this_property": ["Our DFT code, r²SCAN single point with Bader charges (40 atoms, 108 k-points): 53 s on 16 vCPUs (AMD EPYC)."]}}